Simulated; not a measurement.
{"formula": "Ba6Pd3Ag", "space_group": "P2_1/m", "property": "relaxed structure and formation energy", "method": {"name": "r²SCAN", "program": "dft", "known_error": "On alloys and other crystals with few anions or none in our tests, it missed measured formation enthalpies by 0.05 eV per atom and volumes by 1.5% on average. Its competing phases and elements may have used any of our builds. Put on one zero, their energies agreed within 0.13 meV per atom in nine of ten, but about one magnetic run in fifty ended in another state."}, "notes": ["A learned potential took the relaxation's first steps, and DFT finished it. No distortion of lower symmetry was looked for, except any that an order of spins or orbitals brings, so the crystal may be unstable against one.", "The hull is built from a list of measured and predicted phases of these elements, in the same method. Most of those were relaxed by a learned potential and then loosely by DFT, which in a few left the potential's cell as it was.", "In our tests the cohesive energies of 22 transition metals missed by 0.4 eV per atom on average, and a compound carries its elements' errors in proportion.", "The states at the Fermi level are averaged over about 0.1 eV.", "A label such as Ba1 counts that element's sites, in the structure's order.", "The formation energy is relative to bcc Ba, fcc Pd (ferromagnetic in r²SCAN, unlike the real metal; the moments lower that metal by about 10 meV per Pd atom) and fcc Ag.", "Our list of phases has no other structure of this formula, so none was compared."], "values": {"formation_energy_eV_per_atom": -0.412, "energy_above_hull_meV_per_atom": 30, "cohesive_energy_eV_per_atom": 3.15, "band_gap_eV": 0.0, "states_at_fermi_level_per_eV_per_atom": 0.65, "unenhanced_sommerfeld_coefficient_mJ_per_K2_per_mol_of_atoms": 1.54, "density_g_per_cm3": 5.27, "volume_Å3_per_atom": 39.41, "magnetic_order": "none", "dimensions_of_bonding": 3, "is_polar": false, "nearest_neighbours_Å": {"Ba–Pd": 3.13, "Ba–Ag": 3.5}, "neighbours": {"Ba1": "4 Pd (2 at 3.14, 1 at 3.17 and 1 at 3.88 Å) and 6 Ba at 4.07 to 4.27 Å", "Ba2": "4 Pd (2 at 3.18, 1 at 3.24 and 1 at 3.29 Å)", "Ba3": "2 Pd at 3.26 Å and 3 Ag (2 at 3.50 and 1 at 3.62 Å)", "Ba4": "3 Pd (1 at 3.13 and 2 at 3.20 Å), 2 Ag at 3.59 Å and 1 Ba at 4.10 Å", "Ba5": "3 Pd (2 at 3.13 and 1 at 3.28 Å) and 1 Ag at 3.91 Å", "Ba6": "3 Pd (2 at 3.19 and 1 at 3.30 Å), 2 Ag at 3.68 Å and 6 Ba at 4.10 to 4.34 Å", "Pd1": "6 Ba at 3.17 to 3.29 Å [octahedron, angles 82 to 101°]", "Pd2": "6 Ba (3 at 3.13, 2 at 3.20 and 1 at 3.24 Å) [octahedron, angles 85 to 96°]", "Pd3": "7 Ba (6 at 3.14 to 3.30 and 1 at 3.88 Å)", "Ag": "8 Ba at 3.50 to 3.91 Å"}, "lowest_mixture_of_other_formulas": [{"formula": "Ba2Pd", "space_group": "R3m", "share_of_atoms": 0.6, "formation_energy_eV_per_atom": -0.452, "structure_is_from": "OQMD"}, {"formula": "BaAg", "space_group": "Pnma", "share_of_atoms": 0.2, "formation_energy_eV_per_atom": -0.267, "structure_is_from": "the Materials Project"}, {"formula": "BaPd", "space_group": "P6_3/mmc", "share_of_atoms": 0.2, "formation_energy_eV_per_atom": -0.589, "structure_is_from": "the Materials Project"}], "energy_above_that_mixture_meV_per_atom": 30}, "structure": {"cell": {"a": 13.307, "b": 4.665, "c": 13.464, "beta": 109.44}, "sites": [["Ba", "2e", 0.0388, 0.25, 0.3945], ["Ba", "2e", 0.1076, 0.25, 0.9426], ["Ba", "2e", 0.3774, 0.25, 0.5391], ["Ba", "2e", 0.5734, 0.25, 0.9084], ["Ba", "2e", 0.7159, 0.25, 0.2438], ["Ba", "2e", 0.7777, 0.25, 0.7379], ["Pd", "2e", 0.0549, 0.25, 0.1649], ["Pd", "2e", 0.3425, 0.25, 0.9209], ["Pd", "2e", 0.8025, 0.25, 0.5023], ["Ag", "2e", 0.4456, 0.25, 0.3]], "relaxed_in": "r²SCAN", "before_relaxation": {"source": "a calculated one from the Alexandria database", "space_group": "P2_1/m", "cell": {"a": 13.421, "b": 4.702, "c": 13.612, "beta": 109.44}, "sites": [["Ba", "2e", 0.0344, 0.25, 0.3917], ["Ba", "2e", 0.1094, 0.25, 0.9446], ["Ba", "2e", 0.3758, 0.25, 0.537], ["Ba", "2e", 0.5735, 0.25, 0.9078], ["Ba", "2e", 0.712, 0.25, 0.2433], ["Ba", "2e", 0.778, 0.25, 0.7369], ["Pd", "2e", 0.0547, 0.25, 0.1643], ["Pd", "2e", 0.3428, 0.25, 0.922], ["Pd", "2e", 0.8052, 0.25, 0.5015], ["Ag", "2e", 0.4465, 0.25, 0.3006]]}}, "notes_on_the_results": {"notes": ["No lower state came from starting with parallel or opposed spins."]}, "run_times": {"relaxation_and_ground_state": ["The learned potential PET-MAD, first guess at the structure, which DFT may not use (20 atoms): 10 s on 4 vCPUs (AMD EPYC).", "r²SCAN single point, 14 runs (20 atoms): from 12 s (48 k-points, light settings) to 62 s (48 k-points, spin-polarised, light settings) on 16 vCPUs, summing to 8.3 min.", "r²SCAN relaxation, 2 runs (20 atoms): 21 s (56 k-points, 5 steps) and 34 s (120 k-points, 4 steps) on 16 vCPUs (AMD EPYC).", "r²SCAN single point with band energies (20 atoms, 60 k-points, bands at 116 k-points): 61 s on 16 vCPUs (AMD EPYC).", "Together these used 2.7 vCPU-hours."]}}